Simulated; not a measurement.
{"material": "monolayer antimonene on NiAl(110)", "family": "contacts to monolayer semiconductors", "design": {"channel": "antimonene", "contact": "NiAl", "face": null}, "system": "monolayer antimonene on NiAl(110)", "channel": "antimonene", "contact": "NiAl", "contact_structure": "B2", "contact_face": "(110)", "method": "One unstrained sheet on a slab of the contact, relaxed in r²SCAN+rVV10 by our DFT code, with 0.1 eV of Gaussian smearing, from a structure that the learned potential PET-MAD had chosen and relaxed. The free sheet's HSE06 band edges, with spin–orbit shifts from r²SCAN in VASP, are placed by the electrostatic potential at the sheet's innermost atoms. The values are the cells' weighted mean.", "check_against_measurements": {"summary": "Against published spectra of 18 monolayers on clean conductors (such as those of Bruix et al.), hole barriers were 0.20 eV off (root mean square, and 0.64 at worst), and the change from one channel to another 0.13 eV off, while three monolayer transistors' electron barriers (Xing et al. and Liu et al.) were 0.16 to 0.63 eV under the calculated ones. The change from one contact to another is much less sure: in those spectra it was 0.23 eV off, no better than predicting no change (0.20), and in devices, mostly of thicker flakes that were calculated as one sheet, it was 0.34 eV off against 0.42, a gain that rests on one laboratory's series, with only 5 of 14 large calculated changes measured at half their size or more. One more measured contact gave no result, as its relaxation didn't settle. A later comparison, with one spectrum each of MoSSe, WSSe, PtTe₂, phosphorene, arsenene and PbI₂ (such as that of Sakano et al.), was worse: their hole barriers were 0.38 eV off (0.73 for phosphorene), and a change of channel 0.41 eV, against 0.73 for predicting none. Beyond those, only the dichalcogenides of Mo and W, PtSe₂, InSe and GaSe were compared. The other properties, the metallic compounds and most of the other contacts weren't.", "properties": {"electron barrier": {"bar": "missed, with an error of 0.23 eV in a change of contact in spectra, against 0.20 for predicting no change, though it met the bar in devices and, over all the spectra, for a change of channel", "least_change_taken_as_resolved": "0.45 eV"}, "hole barrier": {"bar": "missed, with an error of 0.23 eV in a change of contact in spectra, against 0.20 for predicting no change, though it met the bar in devices and, over all the spectra, for a change of channel", "least_change_taken_as_resolved": "0.45 eV"}}, "failed": {"a barrier's change between two contacts, against spectra": "an error in a change of 0.23 eV, against a bar of 0.40 and 0.20 for predicting no change, though it beat that against devices"}}, "limits": "This is an ideal, clean and static contact to an undoped sheet, unlike a metal that is evaporated straight onto one. The free sheet's edges are moved rigidly, which leaves out the contact's screening of the gap and the mixing of their states. Barriers read from transistors can be far lower. Only pure Fe, Co and Ni have spin, and no charge density wave is looked for, though a contact's free top layer can relax into one. The sheet can shift one thin slab's work function by up to about 0.3 eV.", "caution": "Some of these results are doubtful; see the notes after them.", "definitions": "The electron barrier is the sheet's conduction edge less the Fermi level, and the hole barrier the Fermi level less its valence edge. The spacing is between the two facing planes of atoms. The work of separation parts the two without letting either relax.", "free_sheet": {"structure": "buckled honeycomb", "lattice_A": [4.071, 4.071], "ionisation_energy_eV": 4.9, "electron_affinity_eV": 3.431}, "values": {"electron_barrier_eV": 0.655, "hole_barrier_eV": 0.814, "work_function_of_slab_underside_eV": 4.893, "vacuum_level_change_on_adding_sheet_eV": -0.665, "rigid_work_of_separation_J_per_m2": 1.139, "spacing_between_outer_planes_A": 2.423}, "cells": [{"contact_thickness": "5 planes", "contact_strains": [0.0075, -0.0129], "area_A2": 57.4, "weight": 0.5, "values": {"electron_barrier_eV": 0.654, "hole_barrier_eV": 0.816, "work_function_of_slab_underside_eV": 4.885, "vacuum_level_change_on_adding_sheet_eV": -0.659, "rigid_work_of_separation_J_per_m2": 1.149, "spacing_between_outer_planes_A": 2.421}, "largest_force_eV_per_A": 0.014, "structure_from_learned_potential": {"cell_A": [[4.071, 0.0, 0.0], [0.0, 14.101, 0.0], [0.0, 0.0, 26.408]], "symbols": ["Sb", "Sb", "Sb", "Sb", "Sb", "Sb", "Sb", "Sb", "Al", "Al", "Al", "Al", "Al", "Ni", "Ni", "Ni", "Ni", "Ni", "Al", "Al", "Al", "Al", "Al", "Ni", "Ni", "Ni", "Ni", "Ni", "Al", "Al", "Al", "Al", "Al", "Ni", "Ni", "Ni", "Ni", "Ni", "Al", "Al", "Al", "Al", "Al", "Ni", "Ni", "Ni", "Ni", "Ni", "Al", "Al", "Al", "Al", "Al", "Ni", "Ni", "Ni", "Ni", "Ni"], "positions_A": [[2.657, 0.773, 17.662], [4.685, 1.989, 19.362], [5.436, 4.24, 17.724], [7.477, 5.469, 19.408], [2.621, 7.656, 17.647], [4.677, 8.979, 19.23], [5.685, 11.193, 17.413], [7.652, 12.471, 19.066], [0.042, -0.018, 15.172], [-0.0, 2.809, 15.188], [-0.003, 5.644, 15.184], [0.033, 8.476, 15.171], [-0.043, 11.29, 15.126], [2.092, 1.379, 15.228], [2.002, 4.22, 15.248], [2.069, 7.07, 15.235], [2.036, 9.886, 15.202], [2.019, 12.674, 15.17], [2.035, 0.0, 13.179], [2.035, 2.82, 13.179], [2.035, 5.64, 13.179], [2.035, 8.461, 13.179], [2.035, 11.281, 13.179], [0.0, 1.41, 13.156], [0.0, 4.23, 13.156], [0.0, 7.05, 13.156], [0.0, 9.871, 13.156], [0.0, 12.691, 13.156], [0.0, 0.0, 11.131], [0.0, 2.82, 11.131], [0.0, 5.64, 11.131], [0.0, 8.461, 11.131], [0.0, 11.281, 11.131], [2.035, 1.41, 11.127], [2.035, 4.23, 11.127], [2.035, 7.05, 11.127], [2.035, 9.871, 11.127], [2.035, 12.691, 11.127], [2.035, 0.0, 9.082], [2.035, 2.82, 9.082], [2.035, 5.64, 9.082], [2.035, 8.461, 9.082], [2.035, 11.281, 9.082], [0.0, 1.41, 9.131], [0.0, 4.23, 9.131], [0.0, 7.05, 9.131], [0.0, 9.871, 9.131], [0.0, 12.691, 9.131], [0.0, 0.0, 7.0], [0.0, 2.82, 7.0], [0.0, 5.64, 7.0], [0.0, 8.461, 7.0], [0.0, 11.281, 7.0], [2.035, 1.41, 7.141], [2.035, 4.23, 7.141], [2.035, 7.05, 7.141], [2.035, 9.871, 7.141], [2.035, 12.691, 7.141]]}, "structure_after_dft": {"cell_A": [[4.071, 0.0, 0.0], [0.0, 14.101, 0.0], [0.0, 0.0, 26.408]], "symbols": ["Sb", "Sb", "Sb", "Sb", "Sb", "Sb", "Sb", "Sb", "Al", "Al", "Al", "Al", "Al", "Ni", "Ni", "Ni", "Ni", "Ni", "Al", "Al", "Al", "Al", "Al", "Ni", "Ni", "Ni", "Ni", "Ni", "Al", "Al", "Al", "Al", "Al", "Ni", "Ni", "Ni", "Ni", "Ni", "Al", "Al", "Al", "Al", "Al", "Ni", "Ni", "Ni", "Ni", "Ni", "Al", "Al", "Al", "Al", "Al", "Ni", "Ni", "Ni", "Ni", "Ni"], "positions_A": [[2.921, 0.806, 17.638], [4.984, 1.967, 19.328], [5.447, 4.295, 17.713], [7.481, 5.51, 19.374], [2.796, 7.722, 17.613], [4.863, 8.95, 19.257], [5.543, 11.24, 17.439], [7.507, 12.443, 19.118], [0.045, -0.022, 15.143], [0.002, 2.811, 15.168], [-0.005, 5.65, 15.164], [0.035, 8.485, 15.143], [-0.054, 11.287, 15.102], [2.105, 1.374, 15.22], [1.991, 4.22, 15.254], [2.071, 7.078, 15.229], [2.026, 9.908, 15.207], [2.001, 12.667, 15.163], [2.035, 0.0, 13.177], [2.035, 2.82, 13.177], [2.035, 5.64, 13.177], [2.035, 8.461, 13.177], [2.035, 11.281, 13.177], [0.0, 1.41, 13.14], [0.0, 4.23, 13.14], [0.0, 7.05, 13.14], [0.0, 9.871, 13.14], [0.0, 12.691, 13.14], [0.0, 0.0, 11.13], [0.0, 2.82, 11.13], [0.0, 5.64, 11.13], [0.0, 8.461, 11.13], [0.0, 11.281, 11.13], [2.035, 1.41, 11.124], [2.035, 4.23, 11.124], [2.035, 7.05, 11.124], [2.035, 9.871, 11.124], [2.035, 12.691, 11.124], [2.035, 0.0, 9.1], [2.035, 2.82, 9.1], [2.035, 5.64, 9.1], [2.035, 8.461, 9.1], [2.035, 11.281, 9.1], [0.0, 1.41, 9.116], [0.0, 4.23, 9.116], [0.0, 7.05, 9.116], [0.0, 9.871, 9.116], [0.0, 12.691, 9.116], [0.0, 0.0, 6.989], [0.0, 2.82, 6.989], [0.0, 5.64, 6.989], [0.0, 8.461, 6.989], [0.0, 11.281, 6.989], [2.035, 1.41, 7.179], [2.035, 4.23, 7.179], [2.035, 7.05, 7.179], [2.035, 9.871, 7.179], [2.035, 12.691, 7.179]]}}, {"contact_thickness": "6 planes", "contact_strains": [0.0075, -0.0129], "area_A2": 57.4, "weight": 0.5, "values": {"electron_barrier_eV": 0.656, "hole_barrier_eV": 0.813, "work_function_of_slab_underside_eV": 4.901, "vacuum_level_change_on_adding_sheet_eV": -0.671, "rigid_work_of_separation_J_per_m2": 1.129, "spacing_between_outer_planes_A": 2.425}, "largest_force_eV_per_A": 0.021, "structure_from_learned_potential": {"cell_A": [[4.071, 0.0, 0.0], [0.0, 14.101, 0.0], [0.0, 0.0, 28.441]], "symbols": ["Sb", "Sb", "Sb", "Sb", "Sb", "Sb", "Sb", "Sb", "Al", "Al", "Al", "Al", "Al", "Ni", "Ni", "Ni", "Ni", "Ni", "Al", "Al", "Al", "Al", "Al", "Ni", "Ni", "Ni", "Ni", "Ni", "Al", "Al", "Al", "Al", "Al", "Ni", "Ni", "Ni", "Ni", "Ni", "Al", "Al", "Al", "Al", "Al", "Ni", "Ni", "Ni", "Ni", "Ni", "Al", "Al", "Al", "Al", "Al", "Ni", "Ni", "Ni", "Ni", "Ni", "Al", "Al", "Al", "Al", "Al", "Ni", "Ni", "Ni", "Ni", "Ni"], "positions_A": [[2.666, 0.775, 19.699], [4.694, 1.999, 21.393], [5.446, 4.25, 19.76], [7.487, 5.485, 21.441], [2.629, 7.669, 19.678], [4.686, 8.979, 21.272], [5.681, 11.197, 19.448], [7.649, 12.464, 21.105], [0.045, -0.019, 17.206], [-0.0, 2.81, 17.221], [-0.005, 5.645, 17.216], [0.033, 8.476, 17.202], [-0.042, 11.29, 17.157], [2.095, 1.377, 17.265], [2.0, 4.222, 17.284], [2.068, 7.072, 17.266], [2.035, 9.886, 17.238], [2.02, 12.673, 17.205], [2.035, 0.0, 15.216], [2.035, 2.82, 15.216], [2.035, 5.64, 15.216], [2.035, 8.461, 15.216], [2.035, 11.281, 15.216], [0.0, 1.41, 15.187], [0.0, 4.23, 15.187], [0.0, 7.05, 15.187], [0.0, 9.871, 15.187], [0.0, 12.691, 15.187], [0.0, 0.0, 13.16], [0.0, 2.82, 13.16], [0.0, 5.64, 13.16], [0.0, 8.461, 13.16], [0.0, 11.281, 13.16], [2.035, 1.41, 13.172], [2.035, 4.23, 13.172], [2.035, 7.05, 13.172], [2.035, 9.871, 13.172], [2.035, 12.691, 13.172], [2.035, 0.0, 11.136], [2.035, 2.82, 11.136], [2.035, 5.64, 11.136], [2.035, 8.461, 11.136], [2.035, 11.281, 11.136], [0.0, 1.41, 11.12], [0.0, 4.23, 11.12], [0.0, 7.05, 11.12], [0.0, 9.871, 11.12], [0.0, 12.691, 11.12], [0.0, 0.0, 9.079], [0.0, 2.82, 9.079], [0.0, 5.64, 9.079], [0.0, 8.461, 9.079], [0.0, 11.281, 9.079], [2.035, 1.41, 9.133], [2.035, 4.23, 9.133], [2.035, 7.05, 9.133], [2.035, 9.871, 9.133], [2.035, 12.691, 9.133], [2.035, 0.0, 7.0], [2.035, 2.82, 7.0], [2.035, 5.64, 7.0], [2.035, 8.461, 7.0], [2.035, 11.281, 7.0], [0.0, 1.41, 7.138], [0.0, 4.23, 7.138], [0.0, 7.05, 7.138], [0.0, 9.871, 7.138], [0.0, 12.691, 7.138]]}, "structure_after_dft": {"cell_A": [[4.071, 0.0, 0.0], [0.0, 14.101, 0.0], [0.0, 0.0, 28.441]], "symbols": ["Sb", "Sb", "Sb", "Sb", "Sb", "Sb", "Sb", "Sb", "Al", "Al", "Al", "Al", "Al", "Ni", "Ni", "Ni", "Ni", "Ni", "Al", "Al", "Al", "Al", "Al", "Ni", "Ni", "Ni", "Ni", "Ni", "Al", "Al", "Al", "Al", "Al", "Ni", "Ni", "Ni", "Ni", "Ni", "Al", "Al", "Al", "Al", "Al", "Ni", "Ni", "Ni", "Ni", "Ni", "Al", "Al", "Al", "Al", "Al", "Ni", "Ni", "Ni", "Ni", "Ni", "Al", "Al", "Al", "Al", "Al", "Ni", "Ni", "Ni", "Ni", "Ni"], "positions_A": [[2.949, 0.801, 19.675], [5.015, 1.956, 21.362], [5.454, 4.29, 19.747], [7.486, 5.508, 21.407], [2.79, 7.719, 19.654], [4.856, 8.957, 21.292], [5.561, 11.242, 19.466], [7.522, 12.422, 21.154], [0.043, -0.021, 17.18], [0.002, 2.81, 17.204], [-0.004, 5.65, 17.197], [0.032, 8.485, 17.179], [-0.054, 11.288, 17.138], [2.106, 1.375, 17.243], [1.988, 4.22, 17.28], [2.075, 7.078, 17.259], [2.022, 9.909, 17.232], [2.0, 12.669, 17.189], [2.035, 0.0, 15.21], [2.035, 2.82, 15.21], [2.035, 5.64, 15.21], [2.035, 8.461, 15.21], [2.035, 11.281, 15.21], [0.0, 1.41, 15.177], [0.0, 4.23, 15.177], [0.0, 7.05, 15.177], [0.0, 9.871, 15.177], [0.0, 12.691, 15.177], [0.0, 0.0, 13.16], [0.0, 2.82, 13.16], [0.0, 5.64, 13.16], [0.0, 8.461, 13.16], [0.0, 11.281, 13.16], [2.035, 1.41, 13.171], [2.035, 4.23, 13.171], [2.035, 7.05, 13.171], [2.035, 9.871, 13.171], [2.035, 12.691, 13.171], [2.035, 0.0, 11.141], [2.035, 2.82, 11.141], [2.035, 5.64, 11.141], [2.035, 8.461, 11.141], [2.035, 11.281, 11.141], [0.0, 1.41, 11.125], [0.0, 4.23, 11.125], [0.0, 7.05, 11.125], [0.0, 9.871, 11.125], [0.0, 12.691, 11.125], [0.0, 0.0, 9.101], [0.0, 2.82, 9.101], [0.0, 5.64, 9.101], [0.0, 8.461, 9.101], [0.0, 11.281, 9.101], [2.035, 1.41, 9.125], [2.035, 4.23, 9.125], [2.035, 7.05, 9.125], [2.035, 9.871, 9.125], [2.035, 12.691, 9.125], [2.035, 0.0, 6.993], [2.035, 2.82, 6.993], [2.035, 5.64, 6.993], [2.035, 8.461, 6.993], [2.035, 11.281, 6.993], [0.0, 1.41, 7.179], [0.0, 4.23, 7.179], [0.0, 7.05, 7.179], [0.0, 9.871, 7.179], [0.0, 12.691, 7.179]]}}], "notes_on_the_results": {"notes": ["the sheet is chemically bound, by over 1 J/m², so mixed states may lie in its gap, and the barriers only say where the free sheet's edges would lie"]}, "run_times": ["starting structure from the learned potential PET-MAD, 2 runs (58 to 68 atoms): 53 to 64 s each on 16 vCPUs (AMD EPYC, Intel Xeon).", "r²SCAN+rVV10 relaxation in our DFT code, 2 runs (58 to 68 atoms): 354 to 523 s each on 16 vCPUs (AMD EPYC, Intel Xeon).", "r²SCAN+rVV10 single point in our DFT code (58 atoms): 105 s on 16 vCPUs (AMD EPYC).", "r²SCAN+rVV10 single points on the whole and its two parts in our DFT code, 2 runs (58 to 68 atoms): 123 to 271 s each on 16 vCPUs (AMD EPYC).", "r²SCAN+rVV10 single point in our DFT code (68 atoms): 94 s on 60 vCPUs (Intel Xeon)."]}